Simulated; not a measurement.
{"formula": "Cs3TlV2O8", "space_group": "P-3m1", "property": "Bader charges", "method": {"name": "r²SCAN, with Bader's analysis of the density", "program": "our DFT code", "known_error": "In our tests on over 100 crystals, our DFT code's and VASP's mean charges of an element differed by 0.01 e in the median, and by about 0.3 e at most, in perchlorates, where our DFT code's match a calculation with all the electrons."}, "notes": ["Sites are numbered by element in the order of the structure's list, and are given only where an element's atoms differ by 0.05 e or more.", "A Bader charge is not an oxidation state: in a salt it's usually smaller, and in an alloy it also counts how the atoms share the space.", "Our own script averages the atoms' charges, and gives any maximum of the density on a bond between two like atoms of a non-metal or metalloid to those atoms.", "The values leave out spin–orbit coupling.", "The remaining notes are on the crystal's structure and ground state.", "In a chromate or an alkali metal's vanadate, the gap in r²SCAN can be too wide, as four were by 15 to 23% in our tests."], "structure": {"cell": {"a": 6.071, "c": 8.265}, "sites": [["Cs", "1a", 0, 0, 0], ["Cs", "2d", "1/3", "2/3", 0.2746], ["Tl", "1b", 0, 0, 0.5], ["V", "2d", "1/3", "2/3", 0.7199], ["O", "2d", "1/3", "2/3", 0.9202], ["O", "6i", 0.1763, 0.8237, 0.6555]], "relaxed_in": "r²SCAN", "starting_structure": "a calculated one from the Alexandria database"}, "values": {"mean_charges_e": {"Cs": 0.87, "Tl": 1.78, "V": 2.22, "O": -1.11}, "charges_of_unlike_sites_e": {"O1": -1.04, "O2": -1.13}, "mean_basin_volumes_Å3": {"Cs": 33.4, "Tl": 15.3, "V": 7.4, "O": 16.7}}, "ground_state": {"method": "r²SCAN", "program": "our DFT code", "energy_above_hull_meV_per_atom": 22, "magnetic_order": "none"}, "run_times": {"this_property": ["Our DFT code, r²SCAN single point with Bader charges (14 atoms, 144 k-points): 27 s on 4 vCPUs (Intel Xeon)."]}}